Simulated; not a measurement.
{"formula": "MgFeAlO4", "space_group": "Imma", "property": "Bader charges", "method": {"name": "r²SCAN+U (U = 2.5 eV on Fe), with Bader's analysis of the density", "program": "our DFT code", "known_error": "In our tests on over 100 crystals, our DFT code's and VASP's mean charges of an element differed by 0.01 e in the median, and by about 0.3 e at most, in perchlorates, where our DFT code's match a calculation with all the electrons."}, "notes": ["A Bader charge is not an oxidation state: in a salt it's usually smaller, and in an alloy it also counts how the atoms share the space.", "Our own script averages the atoms' charges, and gives any maximum of the density on a bond between two like atoms of a non-metal or metalloid to those atoms.", "The remaining notes are on the crystal's structure and ground state.", "In our tests on oxides, the gap in r²SCAN with a U missed measured ones by 0.5 eV on average, and was about as often too wide as too narrow.", "r²SCAN+U can choose the wrong magnetic order, or give one to a crystal that really has none."], "values": {"mean_charges_e": {"Mg": 1.75, "Fe": 1.86, "Al": 2.58, "O": -1.55}, "mean_basin_volumes_Å3": {"Mg": 4.3, "Fe": 9.4, "Al": 3.2, "O": 13.1}}, "structure": {"cell": {"a": 5.781, "b": 5.815, "c": 8.246}, "sites": [["Mg", "4a", 0, 0, 0], ["Fe", "4e", 0, 0.25, 0.618], ["Al", "4c", 0.25, 0.25, 0.25], ["O", "8h", 0, 0.0257, 0.2488], ["O", "8i", 0.2423, 0.25, 0.0203]], "relaxed_in": "r²SCAN+U (U = 2.5 eV on Fe)", "starting_structure": "a calculated one from the Alexandria database"}, "ground_state": {"method": "r²SCAN+U", "program": "our DFT code", "energy_above_hull_meV_per_atom": 31, "magnetic_order": "antiferromagnetic"}, "run_times": {"this_property": ["Our DFT code, r²SCAN+U single point with Bader charges (28 atoms, 150 k-points, spin-polarised): 57 s on 16 vCPUs (AMD EPYC)."]}}